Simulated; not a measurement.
{"formula": "Sc5GeTe5", "space_group": "C2/m", "property": "electric field gradients and quadrupole couplings", "method": {"name": "r²SCAN+rVV10", "program": "dft", "known_error": "In our tests on 74 crystals, 83 quadrupole couplings of various elements lay typically 10% from the measured ones, and within 25% four times in five, though small ones can be far off."}, "notes": ["The gradients are for atoms at rest. Vzz is the tensor's principal value of largest size. A coupling is the size of eQVzz/h, for the isotope's tabulated quadrupole moment Q (Stone, IAEA, INDC(NDS)-0833, 2021). A site's number counts its element's sites in the structure's order.", "Spin–orbit coupling is left out, which can move the gradients at and beside Te. In our tests it moved some heavy elements' by next to nothing, and Bi's in Bi₂Se₃ by over half."], "caution": "Some of these results are doubtful; see the notes after them.", "values": {"sites": {"Sc1": {"Vzz_1e21_V_per_m2": -1.54, "asymmetry": 0.46, "Vzz_axis": "along b (towards a neighbouring Ge)", "isotope": "45Sc", "quadrupole_coupling_size_MHz": 8.21, "highest_NQR_line_MHz": 1.72}, "Sc2": {"Vzz_1e21_V_per_m2": 1.59, "asymmetry": 0.98, "isotope": "45Sc", "quadrupole_coupling_size_MHz": 8.47, "highest_NQR_line_MHz": 1.63}, "Sc3": {"Vzz_1e21_V_per_m2": -1.24, "asymmetry": 0.28, "Vzz_axis": "along its bonds to Ge and Te", "isotope": "45Sc", "quadrupole_coupling_size_MHz": 6.6, "highest_NQR_line_MHz": 1.4}, "Ge": {"Vzz_1e21_V_per_m2": 4.7, "asymmetry": 0.2, "isotope": "73Ge", "quadrupole_coupling_size_MHz": 22.3, "highest_NQR_line_MHz": 3.7}, "Te1": {"Vzz_1e21_V_per_m2": -10.3, "asymmetry": 0.34}, "Te2": {"Vzz_1e21_V_per_m2": -4.08, "asymmetry": 0.15}, "Te3": {"Vzz_1e21_V_per_m2": 3.22, "asymmetry": 0.93}}}, "structure": {"cell": {"a": 12.93, "b": 5.786, "c": 8.139, "beta": 108.67}, "sites": [["Sc", "2a", 0, 0, 0], ["Sc", "4i", 0.344, 0, 0.1586], ["Sc", "4i", 0.3452, 0, 0.6847], ["Ge", "2b", 0, 0.5, 0], ["Te", "2d", 0, 0.5, 0.5], ["Te", "4i", 0.1649, 0, 0.827], ["Te", "4i", 0.1718, 0, 0.3352]], "relaxed_in": "r²SCAN+rVV10", "starting_structure": "a calculated one from the Alexandria database"}, "ground_state": {"method": "r²SCAN+rVV10", "program": "dft", "energy_above_hull_meV_per_atom": 17, "magnetic_order": "none"}, "notes_on_the_results": {"notes": ["At Ge, Te1, Te2 and Te3, a coarser mesh of k-points may change the gradient by up to a quarter, or by 0.04 × 10²¹ V/m² where it is small.", "Where the asymmetry is near 1, Vzz's sign and axis say little."]}, "run_times": {"this_property": ["r²SCAN+rVV10 single point with electric field gradients, 2 runs (11 atoms): 14 s (288 k-points) and 22 s (672 k-points) on 16 vCPUs (AMD EPYC)."]}}